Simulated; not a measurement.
{"step": "Co(tmeda)Cl2* + SiH3* → Co(tmeda)Cl* + SiH3Cl*", "abbreviations": {"tmeda": "tetramethylethylenediamine, C6H16N2"}, "face": "CoSi₂(110)", "about": "Part of a network of reactions for the thermal atomic layer deposition of CoSi2 on itself. The slab was cut from the crystal at rev-vdW-DF2's lattice (a = 5.349 Å), and is 7.6 Å thick, with its lowest 60% of atoms held and Co and Si outermost. In rev-vdW-DF2 its surface energy is 16% above that of the lowest face that was tried, (111), at chemical potentials midway between those of the film's equilibria with its two neighbouring solids. In rev-vdW-DF2's tests of this slab with Cl, CO and an adatom, a finer k-mesh than the energies' moved an energy of adsorption by up to 0.03 eV (1.8%), a wider cell (where the site was the same) by 0.02 eV (1.3%), and more held layers by 0.03 eV (1.8%), where the percentages are of those energies' mean size.", "method": "Plane-wave PAW DFT in our DFT code. rev-vdW-DF2 made the structures and vibrations, from starts that learned potentials proposed, and r²SCAN+rVV10, optB88-vdW and RPBE are single points on those structures. optB88-vdW is close kin to rev-vdW-DF2, so their agreement shows little, and RPBE has no dispersion, so it binds large fragments too weakly. A star marks what is adsorbed. Each fragment is alone in its cell on a clean face, where a film that grows is crowded and rough. Energies are electronic, with no zero-point energy unless they say so. The slab is Co40Si80, with its lowest 72 atoms held, in a cell of 1.62 nm² by 27.5 Å, with a dipole correction. Its k-mesh is 2×2 shifted for structures and 2×2 shifted for energies, which are extrapolated from a Gaussian smearing of 0.2 eV. Each energy had a search for lower electronic states. rev-vdW-DF2's also tested for a magnet, and the other methods have spin only where it found one. Wavenumbers are with the slab held still, so by the reduced mass the stretch of a bond to one of its atoms is too low, by up to about half where that atom is much the lighter. Reactants and products are each at their lowest found, and apart, from runs that aren't among those timed here. For a metal complex that any cycle doses, a whole silane, H2, O2, O3 and N2O, that is only among the forms in which it lands from the gas. Atoms count as bonded within 1.22 times the sum of their covalent radii plus 0.1 Å, and hollows of different stacking aren't told apart.", "search": "The learned potential PET-MAD began 18 scans and 40 guesses with the bonds half made, and refined the lowest, which it also tried at 24 other places. Another learned potential climbed from 32 copies of the lowest tops. DFT tried 2 of the lowest paths, and a lower one may exist. Moves between sites and conformers are taken to be faster than the step. One calculator jumped between all these structures, which is the likely cause of any warning on its trajectory's energy.", "known_errors": ["Against 15 barriers of small molecules on Ru, Rh, Ir and NiAl, derived from measurements (three are those of functionals that match molecular beams, one of them RPBE), the mean absolute error was 0.41 eV (46% of the mean size) in rev-vdW-DF2, 0.50 (55%) in r²SCAN+rVV10, 0.35 (39%) in optB88-vdW and 0.16 (18%) in RPBE. On average rev-vdW-DF2 put the 7 from the gas 0.56 eV (77%) too low, the 5 splittings on the surface 0.29 eV (31%) too low and the 3 recombinations 0.28 eV (22%) too high. In rev-vdW-DF2, 29 differences between them of over 0.2 eV (0.87 on average) were 58% off, and 86% had the right sign. So rev-vdW-DF2 missed our pass mark (0.2 eV and 25%, with differences under 50% off and 85% right in sign). RPBE met it. Trends between faces are barely tested. No measured case had a halogen, a precursor or a large ligand, or was on Mo or a silicide.", "In all 26 whole reactions that were checked against tabulated enthalpies (of metal halides, carbonyls and RuO₄), all four methods put the way from the gaseous precursor to the film too far uphill, by a mean 1.6 to 1.9 eV a molecule (47% to 57% of the mean size). Their spread doesn't show this error, and how it's shared among the steps is unknown.", "A random 162 steps were searched again on PET-MAD alone, about three times as hard and from another seed. In rev-vdW-DF2 its top was over 0.1 eV lower (about 14% of a typical barrier) in 24, and that much higher in 11. Only 10 of the lower ones were converged saddles that lead to the products, and those were at most 0.5 eV lower.", "As a test of the program alone, VASP made r²SCAN+rVV10 single points on the same structures for 1099 steps of smaller fragments without spin. Its barriers differed from our DFT code's by a mean 0.004 eV (0.6% of their mean size), and by at most 0.03."], "outcome": "On the lowest proposed path DFT couldn't converge this step's saddle, so the barrier is only an estimate, which may be too high or too low. The top is no stationary point: DFT relaxed it with its reacting coordinates held where PET-MAD's path was highest, and with springs on any other bond within the adsorbate that was about to part. ", "reaction_energy_eV": {"rev-vdW-DF2": 0.29, "r²SCAN+rVV10": 0.47, "optB88-vdW": 0.21, "RPBE": -0.09, "range": "0.56 eV, 211% of their mean size (0.26 eV without RPBE)", "signs": "differ, but only by RPBE's"}, "in_rev-vdW-DF2": {"apart": {"Co(tmeda)Cl2*": "Co to 2 Si; Cl to 1 Co (×2)", "SiH3*": "Si to 1 Co and 1 Si; H to 1 Co", "Co(tmeda)Cl*": "Co to 2 Co and 2 Si; Cl to 1 Co", "SiH3Cl*": "Cl to 1 Co"}, "at_the_top": {"bonds_to_the_slab_Å": {"Co1–Si(s)": [2.31, 2.35], "Cl26–Co(s)": [2.35], "Cl27–Co(s)": [2.4], "Cl27–Si(s)": [2.41], "Si28–Co(s)": [2.28], "Si28–Si(s)": [2.56], "H29–Co(s)": [1.57]}, "own_bonds_Å": {"Co1–N6": 2.18, "C2–N6": 1.48, "N6–C7": 1.48, "N6–C11": 1.49, "C11–C14": 1.52, "Co1–N17": 2.22, "C14–N17": 1.48, "N17–C18": 1.48, "N17–C22": 1.48, "Co1–Cl27": 2.52, "Cl26–Si28": 2.49, "Si28–H29": 1.73, "Si28–H30": 1.5, "Si28–H31": 1.49}, "bader_charge_e": -0.4, "bader_charges_e": {"Co1": 0.41, "C2": 0.29, "N6": -0.94, "C7": 0.29, "C11": 0.3, "C14": 0.31, "N17": -0.95, "C18": 0.28, "C22": 0.3, "Cl26": -0.61, "Cl27": -0.61, "Si28": 1.96}, "work_function_eV": {"clean": 5.1, "with_it": 3.75}, "d_band_centre_of_the_bonded_atoms_when_clean_eV": -1.15, "moment_of_the_cell_μB": 1.72, "largest_move_of_a_slab_atom_Å": 0.22, "wavenumbers_cm-1": "80i 52 62 67 73 84 93 108 112 121 125 147 170 183 193 202 209 224 237 237 268 276 279 289 304 322 368 375 378 442 446 459 463 491 577 658 739 761 786 908 915 937 984 986 998 1024 1047 1048 1080 1083 1099 1144 1168 1186 1218 1223 1264 1269 1333 1366 1387 1389 1411 1418 1423 1427 1430 1432 1440 1441 1450 1452 1456 1457 1645 2114 2128 2881 2885 2893 2896 2899 2902 2967 2981 2991 2994 2999 3002 3047 3050 3057 3068"}}, "notes": ["SiH3Cl* is taken as it lands from the gas, with no full bond from its Si to the slab. A form with one may be much lower, and may be the one in which it lands on another face.", "Whatever has over nine atoms other than H is in a wider cell than the rest. Each energy is taken against its own cell's clean slab.", "Past the top further bonds part, to give Co(tmeda)Cl* + SiH2Cl* + H*, so the path doesn't end at the equation's products, and any backward rate follows only from detailed balance.", "In r²SCAN+rVV10 the top lies below the reactants or the products, so the barrier is only the rise to the higher of those."], "run_times": ["a search for a fragment's poses with the learned potential PET-MAD (147 atoms): 3,874 s on 16 vCPUs (Intel Xeon).", "a search for a step's saddles with the learned potential PET-MAD (151 atoms): 8,448 s on 16 vCPUs (Intel Xeon).", "rev-vdW-DF2 search for a saddle and its ends in our DFT code, with the learned potential PET-MAD choosing the steps (151 atoms): 11,378 s on 16 vCPUs (AMD EPYC).", "rev-vdW-DF2 relaxation of a slab in our DFT code (120 atoms): 55 s on 16 vCPUs (AMD EPYC).", "rev-vdW-DF2 single point on a slab in our DFT code, with a search for lower electronic states, 3 runs (120 to 151 atoms): 70 to 468 s each on 16 vCPUs (AMD EPYC, Intel Xeon).", "r²SCAN+rVV10 single point on a slab in our DFT code, with a search for lower electronic states, 2 runs (120 to 151 atoms): 239 to 2,537 s each on 16 vCPUs (AMD EPYC, Intel Xeon).", "optB88-vdW single point on a slab in our DFT code, with a search for lower electronic states, 2 runs (120 to 151 atoms): 33 to 1,186 s each on 16 vCPUs (AMD EPYC, Intel Xeon).", "RPBE single point on a slab in our DFT code, with a search for lower electronic states, 2 runs (120 to 151 atoms): 49 to 355 s each on 16 vCPUs (AMD EPYC).", "searches for saddles and their ends with a learned potential, and not DFT (151 atoms): 29 s on one shared H100.", "rev-vdW-DF2 force constants of an adsorbate by finite differences in our DFT code, 6 runs (151 atoms): 1,261 to 3,439 s each on 16 vCPUs (AMD EPYC, Intel Xeon)."]}